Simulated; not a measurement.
{"formula": "Cu6Zn3As4S12", "space_group": "R3", "property": "effective masses", "method": {"name": "r²SCAN without spin–orbit coupling or phonons, as the bare bands' conductivity masses, averaged over each edge's carriers at 300 K", "program": "The DFT code and BoltzTraP2 26.3.1"}, "notes": ["A carrier's mass is the harmonic mean over directions.", "The distance to the next band is the least at one k-point, among the states within 0.1 eV of the edge.", "Spin–orbit coupling splits a degenerate valence top, and can make the holes' density-of-states mass lighter.", "Coordinates of k are in the reciprocal axes of the conventional cell.", "The remaining notes are on the crystal's structure and ground state.", "r²SCAN puts Cu's and Ag's filled d levels too high, so such a compound's gap is typically 0.6 to 1.1 eV too narrow, and can close."], "caution": "Some of these results are doubtful; see the notes after them.", "structure": {"cell": {"a": 13.43, "c": 9.141}, "sites": [["Cu", "9b", 0.037, 0.592, 0], ["Cu", "9b", 0.0526, 0.1674, 0.6776], ["Zn", "9b", 0.1067, 0.3584, 0.9963], ["As", "3a", 0, 0, 0.3121], ["As", "9b", 0.1629, 0.1168, 0.9969], ["S", "9b", 0.0311, 0.5977, 0.7501], ["S", "9b", 0.0453, 0.1694, 0.4274], ["S", "9b", 0.1052, 0.3551, 0.7393], ["S", "9b", 0.1921, 0.1317, 0.7541]], "relaxed_in": "r²SCAN", "starting_structure": "a calculated one from the Materials Cloud three-dimensional crystals database, as copied in the data set Massive Atomic Diversity"}, "values": {"electron_mass_mₑ": 0.75, "electron_masses_by_direction_mₑ": {"in the ab plane": 0.59, "along c": 1.7}, "electron_density_of_states_mass_mₑ": 1.2, "effective_density_of_conduction_states_at_300_K_per_cm3": 3.3e+19, "conduction_bottom_at": "near k = (0, 1, 0.17)", "distance_to_the_next_conduction_band_eV": 0.34, "hole_mass_mₑ": 0.77, "hole_masses_by_direction_mₑ": {"in the ab plane": 0.63, "along c": 1.4}, "hole_density_of_states_mass_mₑ": 1.6, "effective_density_of_valence_states_at_300_K_per_cm3": 5e+19, "valence_top_at": "Γ", "distance_to_the_next_valence_band_eV": 0.0}, "ground_state": {"method": "r²SCAN", "program": "dft", "energy_above_hull_meV_per_atom": 32, "magnetic_order": "none"}, "notes_on_the_results": {"notes": ["Two bands meet at the valence top.", "The gap of these bands, 0.92 eV, is well under HSE06's with spin–orbit coupling, 1.63, so their edges may be other states than the real ones, or have other shapes."], "on_the_method": {"known_error": "These bands' gap is far from HSE06's, which our tests don't cover, and a light band's mass can then be off by a factor of two or more."}}, "run_times": {"this_property": ["r²SCAN single point with band energies, 6 runs (25 atoms, 3×3×3 k-mesh): from 17 s (bands at 23 k-points) to 1.9 min (bands at 320 k-points) on 16 vCPUs (AMD EPYC), summing to 8.1 min.", "r²SCAN single point with band energies (25 atoms, 3×3×3 k-mesh, bands at 1 k-point): 22 s on 4 vCPUs (AMD EPYC).", "BoltzTraP2, band interpolation and Boltzmann transport (25 atoms, 6 bands, 696 irreducible k-points): 19 s on 4 vCPUs (AMD EPYC).", "Together these used 2.2 vCPU-hours."]}}